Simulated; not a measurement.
{"formula": "Ti2CrPt", "space_group": "P4/mmm", "property": "relaxed structure and formation energy", "method": {"name": "r²SCAN", "program": "dft", "known_error": "On magnetic metals in our tests, it missed measured formation enthalpies by 0.08 eV per atom and volumes by 2% on average. Its competing phases and elements may have used any of our builds. Put on one zero, their energies agreed within 0.13 meV per atom in nine of ten, but about one magnetic run in fifty ended in another state."}, "notes": ["A learned potential took the relaxation's first steps, and DFT finished it. No distortion of lower symmetry was looked for, except any that an order of spins or orbitals brings, so the crystal may be unstable against one.", "The values with spin–orbit coupling rest on a further run, with no atom moved and the spins started along c. All the others leave it out.", "The hull is built from a list of measured and predicted phases of these elements, in the same method. Most of those were relaxed by a learned potential and then loosely by DFT, which in a few left the potential's cell as it was.", "In our tests the cohesive energies of 22 transition metals missed by 0.4 eV per atom on average, and a compound carries its elements' errors in proportion.", "The states at the Fermi level are averaged over about 0.1 eV.", "The formation energy is relative to ω-Ti (lower in r²SCAN than its usual form), antiferromagnetic bcc Cr and fcc Pt.", "r²SCAN puts the magnetic metals Cr, Fe and Co too low in energy beside many of their compounds, so one that has been made can seem unstable, most of all where that element is among its competing phases. In our tests, the formation energies of CoSb, Co₂P, Zr₂Co, HfCo₂, FeGe, FeSi and Cr₃Si lay about 0.1 to 0.2 eV per atom above measured ones, but those of Pt's alloys with Cr or Fe (CrPt₃, FePt, FePt₃ and Fe₃Pt) lay about as far below.", "r²SCAN can give a metal moments that are too large, or that the real one lacks, and can choose the wrong order."], "values": {"formation_energy_eV_per_atom": -0.535, "energy_above_hull_meV_per_atom": 71, "cohesive_energy_eV_per_atom": 5.17, "band_gap_eV": 0.0, "states_at_fermi_level_per_eV_per_atom": 0.52, "unenhanced_sommerfeld_coefficient_mJ_per_K2_per_mol_of_atoms": 1.24, "density_g_per_cm3": 9.68, "volume_Å3_per_atom": 14.71, "magnetic_order": "ferromagnetic", "kind_of_order_is_decided_in_this_method": true, "net_moment_μB_per_formula_unit": 0.4, "formation_energy_with_spin_orbit_eV_per_atom": -0.531, "band_gap_with_spin_orbit_eV": 0.0, "states_at_fermi_level_with_spin_orbit_per_eV_per_atom": 0.55, "dimensions_of_bonding": 3, "is_polar": false, "nearest_neighbours_Å": {"Ti–Cr": 2.62, "Ti–Pt": 2.73}, "neighbours": {"Ti": "4 Cr at 2.62 Å, 4 Pt at 2.73 Å and 6 Ti (1 at 2.88, 4 at 3.10 and 1 at 3.23 Å)", "Cr": "8 Ti at 2.62 Å and 2 Pt at 3.06 Å", "Pt": "8 Ti at 2.73 Å, 2 Cr at 3.06 Å and 4 Pt at 3.10 Å"}, "shortest_distances_of_other_pairs_Å": {"Cr–Cr": 3.1}, "lowest_mixture_of_other_formulas": [{"formula": "Ti5Pt3", "space_group": "P-4m2", "share_of_atoms": 0.5, "formation_energy_eV_per_atom": -0.866, "structure_is_by_analogy": true}, {"formula": "Ti3Pt", "space_group": "Pm-3n", "share_of_atoms": 0.25, "formation_energy_eV_per_atom": -0.694, "structure_is_from": "the Materials Project"}, {"formula": "Cr", "share_of_atoms": 0.25}], "energy_above_that_mixture_meV_per_atom": 71}, "structure": {"cell": {"a": 3.102, "c": 6.115}, "sites": [["Ti", "2g", 0, 0, 0.2355], ["Cr", "1c", 0.5, 0.5, 0], ["Pt", "1d", 0.5, 0.5, 0.5]], "relaxed_in": "r²SCAN", "before_relaxation": {"source": "a calculated one from the Alexandria database", "space_group": "P4/mmm", "cell": {"a": 3.103, "c": 6.132}, "sites": [["Ti", "2g", 0, 0, 0.233], ["Cr", "1c", 0.5, 0.5, 0], ["Pt", "1d", 0.5, 0.5, 0.5]]}}, "notes_on_the_results": {"notes": ["Another structure of this formula, one built by analogy with a form of Ti₂MoPt, in space group Fm-3m, lies 21 meV per atom above the crystal."]}, "run_times": {"relaxation_and_ground_state": ["The learned potential PET-OMat, first guess at the structure, which DFT may not use (4 atoms): 10 s on 4 vCPUs (AMD EPYC).", "r²SCAN single point, 12 runs: from 6 s (4 atoms, 144 k-points, spin-polarised) to 35 s (8 atoms, 400 k-points, spin-polarised, light settings) on 4 vCPUs, summing to 3.7 min.", "r²SCAN single point, 3 runs (spin-polarised): from 19 s (8 atoms, 1,800 k-points) to 45 s (16 atoms, 900 k-points) on 16 vCPUs (AMD EPYC), summing to 87 s.", "r²SCAN relaxation (4 atoms, 648 k-points, spin-polarised, 6 steps): 15 s on 4 vCPUs (AMD EPYC).", "r²SCAN relaxation, 6 runs (spin-polarised): from 20 s (4 atoms, 3,600 k-points, 6 steps) to 70 s (16 atoms, 900 k-points, 4 steps) on 16 vCPUs (AMD EPYC), summing to 3.3 min.", "r²SCAN single point, 7 runs (spin-polarised, light settings): from 19 s (4 atoms, 648 k-points) to 29 s (8 atoms, 400 k-points) on 4 vCPUs, summing to 2.7 min.", "r²SCAN single point (16 atoms, 250 k-points, spin-polarised, light settings): 27 s on 16 vCPUs (AMD EPYC).", "r²SCAN single point with band energies (4 atoms, 3,600 k-points, bands at 325 k-points, spin-polarised): 16 s on 16 vCPUs (AMD EPYC).", "r²SCAN single point with density of states (4 atoms, 2,744 k-points, spin-polarised): 10 s on 16 vCPUs (AMD EPYC).", "r²SCAN+SOC single point with density of states (4 atoms, 2,744 k-points): 25 s on 16 vCPUs (AMD EPYC).", "Together these used 2.1 vCPU-hours."]}}